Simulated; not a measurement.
{"formula": "Rb4HI2Cl", "space_group": "P2/m", "property": "relaxed structure and formation energy", "method": {"name": "r²SCAN+rVV10", "program": "dft"}, "notes": ["A learned potential took the relaxation's first steps, and DFT finished it. No distortion of lower symmetry was looked for, except any that an order of spins or orbitals brings, so the crystal may be unstable against one.", "The values with spin–orbit coupling rest on a further run, with no atom moved. All the others leave it out.", "The hull is built from a list of measured and predicted phases of these elements, in the same method. Most of those were relaxed by a learned potential and then loosely by DFT, which in a few left the potential's cell as it was.", "A label such as Rb1 counts that element's sites, in the structure's order.", "The formation energy is relative to bcc Rb, H₂ molecules, solid I₂ and Cl₂ molecules.", "Our list of phases has no other structure of this formula, so none was compared.", "The gap in r²SCAN+rVV10 is typically 20 to 30% too narrow, by our tests."], "structure": {"cell": {"a": 8.318, "b": 4.807, "c": 8.414, "beta": 109.16}, "sites": [["Rb", "2m", 0.2536, 0, 0.7866], ["Rb", "2n", 0.2303, 0.5, 0.2107], ["H", "1a", 0, 0, 0], ["I", "1f", 0, 0.5, 0.5], ["I", "1g", 0.5, 0, 0.5], ["Cl", "1e", 0.5, 0.5, 0]], "relaxed_in": "r²SCAN+rVV10", "before_relaxation": {"source": "a calculated one from the Alexandria database", "space_group": "P2/m", "cell": {"a": 8.493, "b": 4.906, "c": 8.636, "beta": 109.05}, "sites": [["Rb", "2m", 0.2535, 0, 0.7833], ["Rb", "2n", 0.2321, 0.5, 0.2146], ["H", "1a", 0, 0, 0], ["I", "1f", 0, 0.5, 0.5], ["I", "1g", 0.5, 0, 0.5], ["Cl", "1e", 0.5, 0.5, 0]]}}, "values": {"formation_energy_eV_per_atom": -1.461, "energy_above_hull_meV_per_atom": 34, "cohesive_energy_eV_per_atom": 2.7, "band_gap_eV": 3.96, "gap_is_direct": false, "least_direct_gap_eV": 4.1, "density_g_per_cm3": 3.3, "volume_Å3_per_atom": 39.72, "magnetic_order": "none", "formation_energy_with_spin_orbit_eV_per_atom": -1.454, "band_gap_with_spin_orbit_eV": 3.96, "least_direct_gap_with_spin_orbit_eV": 4.08, "dimensions_of_bonding": 3, "is_polar": false, "nearest_neighbours_Å": {"Rb–H": 3.19, "Rb–Cl": 3.28, "Rb–I": 3.56}, "neighbours": {"Rb1": "1 H at 3.19 Å, 2 Cl at 3.28 Å and 3 I (2 at 3.56 and 1 at 3.64 Å) [RbHCl₂I₃ octahedron, uneven bonds, angles 84 to 96°]", "Rb2": "2 H at 3.22 Å, 1 Cl at 3.28 Å and 3 I (1 at 3.56 and 2 at 3.63 Å) [RbH₂ClI₃ octahedron, uneven bonds, angles 83 to 97°]", "H": "6 Rb (2 at 3.19 and 4 at 3.22 Å)", "I1": "6 Rb at 3.56 Å", "I2": "6 Rb (4 at 3.63 and 2 at 3.64 Å)", "Cl": "6 Rb at 3.28 Å"}, "lowest_mixture_of_other_formulas": [{"formula": "RbI", "space_group": "Fm-3m", "share_of_atoms": 0.5, "formation_energy_eV_per_atom": -1.71, "structure_is_from": "the Materials Project"}, {"formula": "RbCl", "space_group": "Pm-3m", "share_of_atoms": 0.25, "formation_energy_eV_per_atom": -2.282, "structure_is_from": "the Materials Project"}, {"formula": "RbH", "space_group": "Fm-3m", "share_of_atoms": 0.25, "formation_energy_eV_per_atom": -0.279, "structure_is_from": "the Materials Project"}], "energy_above_that_mixture_meV_per_atom": 34}, "notes_on_the_results": {"notes": ["The RbCl in the mixture lies 5 meV per atom below its usual form, which is in space group Fm-3m (COD 9009736).", "No moments survive from a start with parallel spins.", "The band gap is indirect, from the zone-boundary point k = (0.5, 0.5, 0) to the zone-boundary point k = (0.5, 0, 0). The least direct gap lies at the zone-boundary point k = (0.5, 0, 0). Here k is in the reciprocal axes of the conventional cell."], "on_the_method": {"known_error": "On compounds with a large volume per atom in our tests, it missed measured formation enthalpies by 0.06 eV per atom and volumes by 1.7% on average. Its competing phases and elements may have used any of our builds. Put on one zero, their energies agreed within 0.13 meV per atom in nine of ten, but about one magnetic run in fifty ended in another state."}}, "run_times": {"relaxation_and_ground_state": ["The learned potential PET-MAD, first guess at the structure, which DFT may not use (8 atoms): 11 s on 4 vCPUs (Intel Xeon).", "r²SCAN+rVV10 single point, 2 runs (8 atoms): 12 s (32 k-points, spin-polarised) and 13 s (16 k-points) on 4 vCPUs (Intel Xeon).", "r²SCAN+rVV10 relaxation (8 atoms, 32 k-points, 6 steps): 17 s on 4 vCPUs (Intel Xeon).", "r²SCAN+rVV10 relaxation (8 atoms, 120 k-points, 2 steps): 6 s on 16 vCPUs (Intel Xeon).", "r²SCAN+rVV10 single point with band energies (8 atoms, 32 k-points, bands at 90 k-points): 9 s on 16 vCPUs (Intel Xeon).", "r²SCAN+rVV10 single point with band energies (8 atoms, 32 k-points, bands at 47 k-points): 26 s on 4 vCPUs (Intel Xeon).", "r²SCAN+rVV10+SOC single point with band energies (8 atoms, 16 k-points, bands at 12 k-points): 10 s on 16 vCPUs (Intel Xeon).", "Together these used 12 vCPU-minutes."]}}